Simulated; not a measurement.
{"formula": "GaAl2As3", "space_group": "Cc", "property": "lattice thermal conductivity", "of": {"temperature_K": 600}, "method": {"name": "the phonons' Boltzmann equation with three-phonon, four-phonon and isotope scattering, and wave-like tunnelling between branches, on forces from r²SCAN", "program": "The DFT code, phono3py 4.13 and FourPhonon 1.3, with our own scripts for the force constants", "known_error": "In our test of r²SCAN near 300 K on 44 crystals that are bonded in three dimensions, it lay typically 13% above single crystals' measured values and 50% above polycrystals', and one in ten was off by a factor of 2."}, "notes": ["Ga and Al are ordered here on sites with like surroundings, over which a real sample may mix them at random. The conductivity is the ordered model's. Scattering by disorder is left out, so the disordered alloy's may be several times lower, above all where it mixes unlike masses.", "The conductivity is a mean over directions, for the perfect lattice as it is at 0 K, whether or not that survives to this temperature.", "The force constants were fitted to the forces in 142 randomly displaced supercells, with Born charges found by perturbation theory with r²SCAN.", "The strongest bonds set the cubic forces' share, which says little of a loosely held atom.", "The carriers' medians are weighted by the heat that each mode carries, and that of the free path needn't be the product of the other two. These medians follow whichever modes still carry the heat, so more scattering can raise them.", "Branches are counted from the lowest at each wavevector.", "The phonons' mesh has 810 wavevectors, and a listed mode's share of the heat is that of all its equivalent wavevectors together. The modes nearest Γ also stand for the longer waves that the mesh misses, so their shares, and those of the lowest frequencies, depend on the mesh. The four-phonon rates are sampled at random, so the lifetime and share of a mode that is scattered mostly that way can be far off.", "Tunnelling between branches is in the conductivity, and is left out of the shares of the heat and of the medians.", "The grains' walls are taken to scatter every phonon. The values by axis within one grain have the bulk crystal's tunnelling.", "This cell is nearly made up of copies of a smaller one, whose branches it folds together, so tunnelling's share isn't settled. In our test, on structures that a learned potential relaxed and with its forces, practically pure MgO, Si and AlN in cells of 16 to 64 atoms got 11 to 25% less conductivity than in their own cells, and up to 22% of it counted as tunnelling, against under 1%.", "An element's sites are numbered in the order in which the structure lists them.", "Wavevectors q are in the reciprocal axes of the conventional cell.", "The remaining notes are on the crystal's structure and ground state.", "The gap in r²SCAN is typically 20 to 30% too narrow, by our tests."], "structure": {"cell": {"a": 6.948, "b": 12.043, "c": 6.948, "beta": 109.41}, "sites": [["Ga", "4a", 0, 0.0831, 0], ["Al", "4a", 0.0001, 0.2499, 0.4999], ["Al", "4a", 0.4993, 0.0834, 0.4999], ["As", "4a", 0.3745, 0.4166, 0.1248], ["As", "4a", 0.3749, 0.2501, 0.6251], ["As", "4a", 0.3752, 0.0834, 0.125]], "relaxed_in": "r²SCAN", "starting_structure": "a calculated one from the Alexandria database"}, "values": {"conductivity_W_per_m_K": 18, "conductivity_by_axis_W_per_m_K": {"a": 18, "b": 17, "c": 18}, "isotopically_pure_conductivity_W_per_m_K": 18, "conductivity_in_100_nm_grains_W_per_m_K": 7.3, "conductivity_by_axis_within_one_100_nm_grain_W_per_m_K": {"a": 7.4, "b": 6.7, "c": 7.5}, "frequency_below_which_heat_is_carried_in_100_nm_grains_cm-1": {"50%": 75, "90%": 157}, "percent_of_heat_by_the_lowest_three_branches_in_100_nm_grains": 54, "lattice_thermal_diffusivity_mm2_per_s": 10, "isochoric_heat_capacity_MJ_per_m3_K": 1.76, "heat_carriers": {"median_free_path_nm": 190, "median_speed_km_per_s": 3.0, "median_lifetime_ps": 56, "percent_of_heat_capacity_that_carries_half_the_heat": 0.73}, "frequency_below_which_heat_is_carried_cm-1": {"50%": 50, "90%": 119}, "percent_of_heat_by_frequency_cm-1": {"0 to 40": 37, "40 to 60": 23, "60 to 80": 19, "80 to 100": 6, "100 to 120": 5, "120 to 140": 4, "140 to 160": 2, "over 160": 4}, "percent_of_heat_by_branch": {"1": 31, "2": 25, "3": 22, "4": 3, "5": 2, "6": 1, "7 to 36": 15}, "modes_that_carry_the_most_heat": [{"branch": 3, "at": "q = (0, 1/5, 0)", "equivalent_wavevectors": 2, "frequency_cm-1": 32, "speed_km_per_s": 5.6, "lifetime_ps": 190, "percent_of_heat": 2.4}, {"branch": 1, "at": "q = (1/9, 1/5, 0)", "equivalent_wavevectors": 4, "frequency_cm-1": 24, "speed_km_per_s": 3.5, "lifetime_ps": 250, "percent_of_heat": 2.0}, {"branch": 3, "at": "q = (1/9, 0, 0)", "equivalent_wavevectors": 2, "frequency_cm-1": 34, "speed_km_per_s": 6.0, "lifetime_ps": 140, "percent_of_heat": 2.0}, {"branch": 1, "at": "q = (0, 1/5, 1/9)", "equivalent_wavevectors": 4, "frequency_cm-1": 24, "speed_km_per_s": 3.5, "lifetime_ps": 240, "percent_of_heat": 2.0}, {"branch": 3, "at": "q = (1/9, 1/5, 0)", "equivalent_wavevectors": 4, "frequency_cm-1": 44, "speed_km_per_s": 5.4, "lifetime_ps": 100, "percent_of_heat": 1.9}, {"branch": 3, "at": "q = (0, 1/5, 1/9)", "equivalent_wavevectors": 4, "frequency_cm-1": 44, "speed_km_per_s": 5.4, "lifetime_ps": 93, "percent_of_heat": 1.8}, {"branch": 3, "at": "q = (1/9, 0, −1/9)", "equivalent_wavevectors": 2, "frequency_cm-1": 34, "speed_km_per_s": 5.2, "lifetime_ps": 170, "percent_of_heat": 1.8}, {"branch": 3, "at": "q = (0, 0, 1/9)", "equivalent_wavevectors": 2, "frequency_cm-1": 35, "speed_km_per_s": 6.0, "lifetime_ps": 120, "percent_of_heat": 1.7}], "heat_capacity_weighted_anharmonic_linewidth_percent_of_frequency": 0.89, "cubic_forces_at_classical_thermal_displacements_percent_of_harmonic": 23, "four_phonon_percent_of_heat_carrying_phonons_scattering": 17, "tunnelling_percent_of_conductivity": null}, "ground_state": {"method": "r²SCAN", "program": "dft", "energy_above_hull_meV_per_atom": 3, "magnetic_order": "none"}, "notes_on_the_results": {"notes": ["The conductivity would be 23% higher without four-phonon scattering, and unchanged in the relaxation-time approximation.", "Our own correction for the longest sound waves, which phono3py's mesh samples poorly, gives 13% of the conductivity.", "Tunnelling isn't calculated again for the mean values without four-phonon scattering, with one isotope of each element and in grains, but is held at 0.23 W/(m K).", "By the fitted force constants, the lowest optical mode at Γ is 71 cm⁻¹, moving the atoms mostly along a, with 60% of its kinetic energy on As (27% on As3 and 19% on As2), 29% on Ga and 11% on Al; and the lowest mode of the waves that double the cell, at q = (0, 0, 1/2), is 59 cm⁻¹, with 62% of its kinetic energy on As (22% on As2 and 20% on As3), 25% on Ga and 14% on Al.", "A separate calculation of its harmonic spectrum, by frozen waves, found no imaginary mode at its own wavevectors."]}, "run_times": {"this_property": ["Drawing of randomly displaced supercells: 2 s on 4 vCPUs (Intel Xeon).", "r²SCAN single point, 130 runs: from 9 s (48 atoms, 6 k-points) to 28 s (48 atoms, 12 k-points) on 16 vCPUs (AMD EPYC), summing to 37 min.", "r²SCAN single point, 16 runs (36 atoms): from 29 s (2×2×2 k-mesh) to 36 s (9 k-points) on 4 vCPUs (AMD EPYC), summing to 8.7 min.", "r²SCAN DFPT permittivity and Born charges with their ground state (12 atoms, 4×4×4 k-mesh, 6×6×6 k-mesh for the density and further k-points of its own for the field's response): 7 s on one H100 GPU.", "phono3py and FourPhonon, phonon Boltzmann transport with three-phonon scattering and randomly sampled four-phonon processes, after a fit of force constants to given forces (12 atoms, 810 three-phonon q-points): 9.0 min on 16 vCPUs (AMD EPYC).", "Together these used 13 vCPU-hours and 7 s of an H100."]}}